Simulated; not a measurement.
{"formula": "BaRhO3", "space_group": "P6_3/mmc", "property": "surface energy and work function", "of": {"face": "(1 0 -1 0)", "terminations": ["Ba2O2, with 2 O at 0.91 Å beneath it as cut", "2 O, with BaRh2 at 0.75 Å beneath it as cut"]}, "method": {"name": "r²SCAN on a slab", "program": "dft", "known_error": "In our r²SCAN tests on four faces of Fe and Ni, work functions were 0.25 to 1.0 eV too low, and Fe's mean surface energy matched measurement; other magnets' are untested."}, "notes": ["The slab was started in the crystal's magnetic order, and no other was tried at the face.", "The surface stress is rough: in our test on one face of a metal, it went from 0.8 to 1.9 N/m with the mesh and the thickness.", "The moments are sizes, for each element's outermost atoms, however deep those lie. Each is within a sphere whose radius is about 0.4 of its atom's shortest bond, so a change in that bond at the face changes the value by that alone.", "The cut breaks 28.9 Ba–O (2.87 to 3.02 Å) and 3.6 Rh–O (1.99 Å) bonds per nm², for the two new faces together.", "The slab's two sides differ, so its energy and stress are their means, and any pair of numbers is in the order of the terminations.", "The slab is bare and stoichiometric. A learned potential (PET-OMat) chose its cut and starting positions, from which r²SCAN relaxed it, with its middle held. A reconstruction may have been missed, and no other thickness was tried.", "The remaining notes are on the crystal's structure and ground state.", "A real form can lie above another if it is made at high pressure or temperature. DFT can also misrank two forms, as r²SCAN puts rutile above anatase, and hcp Co above bcc.", "Without a U, r²SCAN can turn an insulating oxide or halide with moments into a metal.", "r²SCAN can give a metal moments that are too large, or that the real one lacks, and can choose the wrong order."], "caution": "Some of these results are doubtful; see the notes after them.", "values": {"mean_surface_energy_J_per_m2": 1.01, "work_function_eV": [2.96, 4.8], "mean_tensile_surface_stress_averaged_over_directions_N_per_m": -0.2, "outer_atoms_move_out_from_slab_middle_A": [{"O": -0.16, "Ba": -0.29}, {"O": -0.31}], "moment_within_spheres_of_topmost_atoms_μB": [{"Rh": 0.58}, {"Rh": 0.5}], "their_moment_within_spheres_in_the_crystal_μB": [{"Rh": 0.53}, {"Rh": 0.53}]}, "structure": {"cell": {"a": 5.747, "c": 9.636}, "sites": [["Ba", "2a", 0, 0, 0], ["Ba", "2c", "1/3", "2/3", 0.25], ["Rh", "4f", "1/3", "2/3", 0.6138], ["O", "6g", 0.5, 0, 0], ["O", "6h", 0.8177, 0.6354, 0.25]], "relaxed_in": "r²SCAN", "starting_structure": "a measured one from the Crystallography Open Database", "slab": {"atoms": 60, "thickness_A": 14.9, "surface_cell": {"a": 5.75, "b": 9.64, "gamma": 90.0}}}, "ground_state": {"method": "r²SCAN", "program": "dft", "energy_above_hull_meV_per_atom": 15, "magnetic_order": "ferromagnetic"}, "notes_on_the_results": {"notes": ["Relaxed in a learned potential, the crystal itself gains a little by distorting, which may have lowered this surface energy by up to 0.04 J/m².", "Another cut of this face gives 0.93 J/m².", "The remaining notes are on the crystal's structure and ground state.", "The crystal lies 15 meV per atom above another structure of this formula, one from our own calculations in space group Pnma.", "The Rh ions lie on a symmetry axis and, by a rough count from the net moment, may have their d level partly filled. Uniform strains that split it led to no clearly lower state, but no run started from a Jahn–Teller distortion that alternates from ion to ion. So r²SCAN could have missed a gap that needs such a distortion, or an order of the orbitals or charges.", "The ground state leaves out spin–orbit coupling, which is strong on Rh, and can change or remove the moments, and with them the order and any gap."]}, "run_times": {"this_property": ["The learned potential PET-OMat, first guess at the structure, which DFT may not use (20 atoms): 10 s on 4 vCPUs (AMD EPYC).", "The learned potential PET-OMat, screening and relaxations of candidate slabs, 4 runs: from 75 s (at most 96 atoms, 1 face) to 5.4 min (at most 155 atoms, 6 faces) on 16 vCPUs, summing to 13 min.", "r²SCAN relaxation in a fixed cell, 5 runs (spin-polarised, cell with vacuum): from 97 s (40 atoms, 49 k-points, 7 steps) to 8.2 min (60 atoms, 28 k-points, 7 steps) on 16 vCPUs (AMD EPYC), summing to 23 min.", "r²SCAN single point, 8 runs (spin-polarised): from 26 s (20 atoms, 700 k-points) to 7.7 min (60 atoms, 50 k-points, cell with vacuum) on 16 vCPUs (AMD EPYC), summing to 29 min.", "Together these used 18 vCPU-hours.", "These runs were for 5 cuts of its faces together."]}}